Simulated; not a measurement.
{"formula": "Cs2RbNp2O7", "space_group": "P-1", "property": "magnetic ground state among collinear orders", "method": {"name": "r²SCAN+U (U = 1 eV on Np)", "program": "dft", "known_error": "Our tests don't give its error for the magnetic order of a compound of Np or Pu, and it can choose the wrong order, or give one to a crystal that really has none."}, "notes": ["The moments are spins alone, and a site's is that within a sphere whose radius is about 0.4 of its atom's shortest bond.", "A label such as Np1 counts that element's sites, in the structure's order.", "The values with spin–orbit coupling rest on a further run, with no atom moved and the spins started along c. All the others leave it out. A small change in an actinide's spin doesn't show that the coupling matters little.", "The moments on neptunium are the spins alone, without the orbital moment, which opposes the spin and is usually as large or larger. The real moments on neptunium, and their order, may be quite different, or they may vanish.", "With spin–orbit coupling a gap in r²SCAN+U is usually too narrow, so it needn't be nearer the real one than the gap without.", "With a U, an order of the f orbitals can distort a crystal far more than it really does."], "caution": "Some of these results are doubtful; see the notes after them.", "values": {"magnetic_order": "antiferromagnetic", "kind_of_order_is_decided_in_this_method": true, "net_moment_μB_per_formula_unit": 0.0, "site_moments_μB": {"Np1": [1.07, -1.07], "Np2": [1.65, -1.65], "O4": [0.05, -0.05], "O1": [0.07, -0.07], "O7": [0.11, -0.11], "O5": [0.06, -0.06], "O2": [0.06, -0.06], "O6": [0.06, -0.06], "O3": [0.06, -0.06]}, "with_spin_orbit": {"sizes_of_spin_moments_μB": {"Np": {"from": 0.99, "to": 1.56}}}, "without_it_on_the_same_k_points": {"sizes_of_spin_moments_μB": {"Np": {"from": 1.07, "to": 1.65}}}, "list_of_orders_from_another_structure_or_filling": [{"order": "spins opposed in all of the Np–Np pairs at 4.26 Å, all at 4.35 Å and half at 8.16 Å", "energy_meV_per_magnetic_atom": -23}, {"order": "spins opposed in all of the Np–Np pairs at 4.26 Å, none at 4.35 Å and none at 8.16 Å", "energy_meV_per_magnetic_atom": -11.1}, {"order": "the ground state's order (spins opposed in all of the Np–Np pairs at 4.26 Å, none at 4.35 Å and all at 8.16 Å)", "energy_meV_per_magnetic_atom": -11.1}, {"order": "spins opposed in none of the Np–Np pairs at 4.26 Å, all at 4.35 Å and half at 8.16 Å", "energy_meV_per_magnetic_atom": -3.8}, {"order": "parallel spins", "energy_meV_per_magnetic_atom": 0}]}, "structure": {"cell": {"a": 6.166, "b": 6.17, "c": 12.233, "alpha": 89.87, "beta": 75.53, "gamma": 89.97}, "sites": [["Cs", "2i", 0.0585, 0.2505, 0.3823], ["Cs", "2i", 0.4408, 0.2497, 0.6194], ["Rb", "2i", 0.2498, 0.2498, 0.0001], ["Np", "2i", 0.1577, 0.7505, 0.1835], ["Np", "2i", 0.3403, 0.7496, 0.8202], ["O", "2i", 0.0737, 0.751, 0.3501], ["O", "2i", 0.0774, 0.4857, 0.8202], ["O", "2i", 0.0783, 0.0119, 0.8208], ["O", "2i", 0.2551, 0.7507, 0.9884], ["O", "2i", 0.3963, 0.987, 0.1798], ["O", "2i", 0.3973, 0.513, 0.1804], ["O", "2i", 0.4223, 0.748, 0.6594]], "relaxed_in": "r²SCAN+U (U = 1 eV on Np)", "starting_structure": "a calculated one from the Alexandria database"}, "ground_state": {"method": "r²SCAN+U", "program": "dft", "energy_above_hull_meV_per_atom": 34}, "notes_on_the_results": {"notes": ["By their coarse meshes of k-points, the list's energies can be several meV off.", "The runs in the list of orders had another structure, spin state or filling of the orbitals than the ground state, so their energies don't measure the coupling of its spins.", "The crystal's structure is within 0.1 Å of space group Cmcm.", "The crystal's relaxation began in space group I4/mmm with 12 atoms in the primitive cell, and didn't keep that symmetry.", "Spins are opposed in all of the Np1–Np2 pairs at 4.30 Å and in none at 4.36 Å. The spins form alternating (001) layers, 4.3 to 7.5 Å apart. The pairs that O bridges at over 140° are Np–O–Np at 4.30 Å (180°), all opposed; and Np–O–Np at 4.36 Å (178 to 179°), all parallel.", "This is the lowest state found from nine collinear starts. The list's distances and energies, per Np, are from rougher runs with fewer k-points, on the structure to which parallel spins first relaxed. With the two compared states relaxed and with the full k-points, this state lies 8.5 meV per Np below parallel spins. The order that is lowest in the list ends 2.4 meV per Np above this one. The list leaves out further states, from −0.1 up. In the list, the states at −11.1 and 0 are metals.", "Parallel spins gain 164 meV per Np by a distortion that changes the crystal's symmetry, to which an opposed order led, and the comparison allows for that. Much of that gain may come from another filling of the f orbitals, and not from the atoms' moves.", "The electrons with a U may settle in several states, and this is the lowest that a search found in this cell. The orbitals with a U have less symmetry than the starting structure, and the atoms were free to follow. A run that starts from free atoms' orbitals, with high parallel spins, ends instead in a metal. That lies 14 meV per atom above the lowest state that a search of the orbitals finds, with both on a starting guess that a learned potential had relaxed and DFT hadn't."]}}